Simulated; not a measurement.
{"material": "amorphous Hf₆₁Al₂₂Sc₉Y₈ oxynitride with 9% N", "family": "amorphous high-κ oxides", "design": {"base": "Hf", "second": "Y", "second_percent": 8, "third": "Al", "third_percent": 22, "fourth": "Sc", "fourth_percent": 9, "nitrogen": 9}, "nominal_atomic_percent": {"Al": 8.07, "Hf": 22.37, "N": 5.7, "O": 57.63, "Sc": 3.3, "Y": 2.93}, "method": "One cell of this glass, which learned potentials quenched from the melt and DFT then relaxed. One cell's values scatter about the glass's. Springs kept the hot anions from pairing. So fast a quench leaves more disorder than a real glass has, and the composition may really crystallise or unmix. VASP then calculated the cells in r²SCAN+rVV10 at one k-point, without spin. A cell counts as relaxed if no force is over 0.15 eV/Å. A learned potential proposes how the ions follow a strain or a field, and directions in which it slides are pinned. That can leave one cell's modulus a fifth too high. The moduli are Voigt's averages, an upper bound. Neighbours are counted within 1.32 times the cation's usual distance to its three nearest anions, and their means are over the cations. The mean bond length averages each kind of bond's median. The formation energy is from the elements' crystals and molecules, whose runs had their own cutoff and k-meshes, with no correction. The electrons' responses are plain r²SCAN's. The spectrum is of independent electrons on a finer mesh, with the empty bands raised by HSE06's shift. Tauc's line is fitted where α is 30,000 to 200,000 per cm, and no gap is given where it ends well below the cells' lowest transitions. The index is at 633 nm, from ε∞ in a finite field, with that spectrum's dispersion.", "check_against_measurements": {"summary": "Against measurements on dense films and bulk glasses of oxides and oxynitrides, this method's mean error, and its root-mean-square error in a change, were: density 1% low and 5% (45 cases); Young's modulus 18% low and 21% (29 cases); index 1% high and 3% (34 cases); dielectric constant κ 3% low and 37% (76 cases); Tauc gap 13% low and 23% (31 cases, and 1 with no value). Over amorphous materials of all sorts, they were 1% high and 2% for 50 bond lengths, and 1% high and 13% for 53 coordination numbers. No formation energy or thermal conductivity was compared.", "properties": {"density": {"bar": "met", "least_change_taken_as_resolved": "12%"}, "Young's modulus": {"bar": "missed, with an error in a change of 21% (23% among films), against a bar of 11% and 64% for predicting no change", "least_change_taken_as_resolved": "26%"}, "refractive index": {"bar": "missed, with an error in a change of 4.1% among films, against a bar of 3.5% and 19% for predicting no change", "least_change_taken_as_resolved": "7%"}, "dielectric constant κ": {"bar": "missed, with an error in a change of 37% (45% among films), against a bar of 15% and 90% for predicting no change", "least_change_taken_as_resolved": "57%"}, "Tauc gap": {"bar": "missed, with an error in a change of 23%, against a bar of 9% and 39% for predicting no change", "least_change_taken_as_resolved": "26%"}, "mean bond length": {"bar": "missed, with an error in a change of 2.7% among films, against a bar of 2% and 22% for predicting no change", "least_change_taken_as_resolved": "4%"}, "mean coordination number": {"bar": "missed, with an error in a change of 13% (15% among films), against a bar of 10% and 69% for predicting no change", "least_change_taken_as_resolved": "17%"}}}, "atoms_in_the_cell": {"Al": 8, "Hf": 22, "N": 6, "O": 56, "Sc": 3, "Y": 3}, "density_g_per_cm3": 7.99, "youngs_modulus_gpa": 178.48, "mean_coordination": 6.25, "mean_bond_length_angstrom": 2.121, "formation_energy_ev_per_atom": -3.424, "bulk_modulus_gpa": 154.64, "shear_modulus_gpa": 68.245, "failures": [], "structure_from_the_learned_potential": {"cubic_cell_side_angstrom": 10.491, "positions_angstrom": {"Al": [[1.406, 2.116, 9.435], [4.351, 6.112, 10.238], [4.497, 7.292, 2.781], [9.581, 1.029, 7.608], [6.5, 8.982, 3.827], [1.557, 3.402, 4.403], [2.098, 5.869, 2.268], [3.731, 0.288, 8.674]], "Hf": [[4.642, 3.07, 8.884], [7.27, 6.47, 4.842], [4.003, 5.551, 5.486], [6.214, 3.245, 3.618], [9.062, 2.5, 4.965], [7.266, 5.33, 1.341], [8.589, 3.287, 9.142], [10.111, 9.99, 10.347], [10.051, 5.591, 6.293], [7.266, 8.299, 0.814], [9.373, 9.338, 5.459], [0.193, 3.393, 1.397], [7.045, 10.448, 9.085], [4.944, 0.098, 1.113], [6.685, 4.105, 6.823], [1.758, 7.853, 4.463], [1.944, 0.242, 6.205], [8.001, 0.856, 2.199], [3.701, 3.071, 1.601], [4.102, 1.001, 4.136], [1.872, 7.724, 8.0], [4.499, 8.89, 6.008]], "N": [[2.855, 9.655, 4.679], [0.833, 6.073, 7.77], [3.125, 6.455, 3.776], [6.642, 3.338, 8.739], [5.461, 7.675, 4.54], [6.835, 2.473, 5.49]], "O": [[5.379, 0.964, 8.403], [8.732, 4.073, 0.581], [6.168, 7.048, 2.029], [2.536, 4.384, 5.455], [5.792, 4.969, 4.56], [5.98, 9.094, 7.391], [0.067, 6.644, 4.621], [3.559, 6.457, 1.309], [8.656, 5.268, 8.305], [8.125, 8.297, 4.06], [1.191, 9.927, 1.008], [2.05, 4.06, 2.664], [0.577, 0.658, 8.693], [4.655, 4.045, 7.084], [0.686, 8.232, 9.658], [1.26, 7.516, 2.337], [6.173, 6.312, 10.077], [4.059, 8.904, 2.04], [0.149, 9.198, 3.863], [4.125, 0.816, 6.213], [8.117, 2.78, 3.038], [3.176, 7.293, 6.325], [0.2, 3.408, 9.559], [1.837, 2.428, 0.664], [3.873, 4.397, 10.176], [5.755, 10.234, 4.785], [8.189, 5.772, 3.09], [8.693, 6.823, 0.764], [3.012, 9.586, 7.6], [5.697, 4.135, 1.78], [3.308, 7.256, 9.376], [0.177, 2.562, 3.316], [6.616, 9.635, 2.241], [0.778, 8.867, 6.398], [8.613, 7.418, 6.361], [4.576, 1.957, 0.212], [6.159, 6.134, 6.713], [0.702, 5.352, 1.124], [8.351, 8.87, 9.448], [5.834, 1.366, 2.755], [8.244, 4.761, 5.58], [4.187, 2.99, 3.686], [8.757, 1.108, 9.246], [8.979, 9.319, 1.511], [2.872, 1.874, 8.475], [8.641, 0.471, 4.169], [0.088, 3.82, 5.402], [9.023, 2.671, 7.187], [6.943, 0.812, 0.434], [8.192, 10.448, 7.016], [3.274, 1.015, 2.276], [10.407, 0.805, 5.991], [3.471, 10.083, 10.231], [2.124, 1.676, 4.705], [9.8, 1.284, 1.225], [5.866, 9.165, 10.182]], "Sc": [[2.561, 8.472, 0.63], [9.705, 7.456, 2.72], [6.243, 0.806, 6.417]], "Y": [[10.287, 5.996, 9.743], [1.05, 0.514, 2.838], [7.196, 7.25, 8.165]]}}, "structure_relaxed_by_dft": {"cubic_cell_side_angstrom": 10.471, "positions_angstrom": {"Al": [[1.406, 2.114, 9.408], [4.336, 6.099, 10.22], [4.49, 7.277, 2.786], [9.562, 1.028, 7.576], [6.481, 8.97, 3.815], [1.569, 3.401, 4.414], [2.098, 5.86, 2.276], [3.725, 0.278, 8.662]], "Hf": [[4.632, 3.053, 8.867], [7.249, 6.454, 4.807], [4.02, 5.547, 5.499], [6.204, 3.241, 3.608], [9.047, 2.507, 4.941], [7.256, 5.316, 1.324], [8.577, 3.236, 9.143], [10.089, 9.96, 10.325], [10.018, 5.567, 6.29], [7.246, 8.289, 0.814], [9.35, 9.314, 5.446], [0.19, 3.374, 1.413], [7.029, 10.428, 9.053], [4.929, 0.101, 1.115], [6.712, 4.101, 6.838], [1.76, 7.833, 4.474], [1.941, 0.267, 6.211], [7.984, 0.854, 2.192], [3.693, 3.076, 1.598], [4.093, 1.002, 4.131], [1.851, 7.719, 7.984], [4.487, 8.877, 6.004]], "N": [[2.843, 9.637, 4.682], [0.825, 6.063, 7.754], [3.125, 6.434, 3.777], [6.633, 3.307, 8.735], [5.439, 7.665, 4.533], [6.823, 2.472, 5.473]], "O": [[5.361, 0.958, 8.396], [8.738, 4.078, 0.564], [6.172, 7.032, 2.048], [2.545, 4.382, 5.468], [5.775, 4.973, 4.525], [5.972, 9.076, 7.389], [0.056, 6.632, 4.62], [3.553, 6.449, 1.306], [8.615, 5.234, 8.236], [8.101, 8.286, 4.041], [1.187, 9.913, 1.008], [2.038, 4.048, 2.674], [0.582, 0.659, 8.65], [4.678, 4.023, 7.075], [0.675, 8.218, 9.646], [1.265, 7.512, 2.344], [6.158, 6.307, 10.07], [4.051, 8.891, 2.044], [0.138, 9.169, 3.855], [4.125, 0.815, 6.213], [8.107, 2.791, 3.012], [3.16, 7.283, 6.316], [0.206, 3.41, 9.52], [1.829, 2.43, 0.654], [3.855, 4.388, 10.158], [5.739, 10.218, 4.775], [8.194, 5.755, 3.07], [8.679, 6.811, 0.753], [3.008, 9.565, 7.585], [5.687, 4.127, 1.758], [3.297, 7.239, 9.346], [0.18, 2.548, 3.326], [6.597, 9.62, 2.234], [0.768, 8.867, 6.399], [8.588, 7.406, 6.34], [4.571, 1.954, 0.216], [6.139, 6.123, 6.691], [0.696, 5.348, 1.145], [8.334, 8.848, 9.437], [5.825, 1.367, 2.747], [8.229, 4.74, 5.53], [4.179, 2.992, 3.672], [8.751, 1.103, 9.22], [8.963, 9.313, 1.508], [2.864, 1.859, 8.447], [8.613, 0.47, 4.156], [0.102, 3.806, 5.408], [8.981, 2.668, 7.163], [6.943, 0.811, 0.424], [8.179, 10.426, 7.007], [3.265, 1.013, 2.271], [10.381, 0.819, 5.965], [3.453, 10.064, 10.214], [2.131, 1.687, 4.713], [9.784, 1.297, 1.209], [5.847, 9.162, 10.162]], "Sc": [[2.551, 8.454, 0.63], [9.697, 7.432, 2.711], [6.229, 0.82, 6.398]], "Y": [[10.255, 5.946, 9.73], [1.055, 0.497, 2.844], [7.187, 7.24, 8.139]]}}, "run_times": ["melt and quench on the learned potential PET-MAD-S 1.6 (with VASP's single points, to correct its pressure), 6 runs (98 to 101 atoms): 4,717 to 7,023 s each on 4 vCPUs (AMD EPYC, Intel Xeon).", "r²SCAN+rVV10 relaxation in VASP, 6 runs (98 to 101 atoms): 639 to 2,450 s each on 16 vCPUs (AMD EPYC).", "r²SCAN response to a field in VASP, 4 runs (98 to 101 atoms): 1,404 to 2,978 s each on 16 vCPUs (AMD EPYC, Intel Xeon).", "r²SCAN+rVV10 force constants in VASP, 4 runs (98 to 101 atoms): 682 to 1,915 s each on 16 vCPUs (AMD EPYC).", "r²SCAN+rVV10 elastic constants in VASP, 6 runs (98 to 101 atoms): 855 to 3,315 s each on 16 vCPUs (AMD EPYC).", "HSE06 levels in VASP, 4 runs (98 to 101 atoms): 245 to 401 s each on 16 vCPUs (AMD EPYC, Intel Xeon).", "r²SCAN optical spectrum in VASP, 4 runs (98 to 101 atoms): 664 to 1,474 s each on 16 vCPUs (AMD EPYC)."]}